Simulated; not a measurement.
{"formula": "Cs3SrCd2F9", "space_group": "P-3m1", "property": "effective masses", "method": {"name": "r²SCAN without spin–orbit coupling or phonons, as the bare bands' conductivity masses, averaged over each edge's carriers at 300 K", "program": "The DFT code and BoltzTraP2 26.3.1", "known_error": "In our tests against HSE06 with spin–orbit coupling, r²SCAN's mean masses were 8% off for the electrons of 12 semiconductors and 13% off for the holes of nine, which were mostly too light."}, "notes": ["A carrier's mass is the harmonic mean over directions.", "The distance to the next band is the least at one k-point, among the states within 0.1 eV of the edge.", "The remaining notes are on the crystal's structure and ground state.", "The gap of a halide in r²SCAN is typically 25 to 35% too narrow, by our tests."], "values": {"electron_mass_mₑ": 0.52, "electron_masses_by_direction_mₑ": {"in the ab plane": 0.49, "along c": 0.6}, "electron_density_of_states_mass_mₑ": 0.51, "effective_density_of_conduction_states_at_300_K_per_cm3": 9.2e+18, "conduction_bottom_at": "Γ", "distance_to_the_next_conduction_band_eV": 2.41, "hole_mass_mₑ": 2.0, "hole_masses_by_direction_mₑ": {"in the ab plane": 1.9, "along c": 2.1}, "hole_density_of_states_mass_mₑ": 10, "effective_density_of_valence_states_at_300_K_per_cm3": 8e+20, "valence_top_at": "K", "distance_to_the_next_valence_band_eV": 0.0}, "structure": {"cell": {"a": 6.453, "c": 7.926}, "sites": [["Cs", "1a", 0, 0, 0], ["Cs", "2d", "1/3", "2/3", 0.3266], ["Sr", "1b", 0, 0, 0.5], ["Cd", "2d", "1/3", "2/3", 0.8406], ["F", "3e", 0.5, 0, 0], ["F", "6i", 0.1724, 0.8276, 0.6762]], "relaxed_in": "r²SCAN", "starting_structure": "a calculated one from the Alexandria database"}, "ground_state": {"method": "r²SCAN", "program": "dft", "energy_above_hull_meV_per_atom": 11, "magnetic_order": "none"}, "notes_on_the_results": {"notes": ["The valence band comes within 0.02 eV of its top at Γ too."]}, "run_times": {"this_property": ["r²SCAN single point with band energies (15 atoms, 36 k-points, bands at 31 k-points): 11 s on 4 vCPUs (AMD EPYC).", "r²SCAN single point with band energies, 4 runs (15 atoms, 36 k-points): from 10 s (bands at 320 k-points) to 22 s (bands at 261 k-points) on 16 vCPUs, summing to 58 s.", "BoltzTraP2, band interpolation and Boltzmann transport (15 atoms, 3 bands, 462 irreducible k-points): 4 s on 4 vCPUs (AMD EPYC).", "Together these used 16 vCPU-minutes."]}}